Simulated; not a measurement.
{"series": "CH2* → CH* + H* on RhAl(110)", "what_changes": "the layer that covers the face", "about": "These values are gathered from the members' own records, and the series may have further members that aren't given here. A pair of members is compared in the methods that have both. The methods disagree on it if two put it in opposite orders, each by more than any stated margin, and it's otherwise too close to tell if one is within that margin. Signs are counted likewise. A percentage is null where the mean size is within the margin. Agreement between methods doesn't show that they're right.", "quantities": [{"quantity": "the top above the reactants, in eV", "methods_and_checks": ["Plane-wave PAW DFT. rev-vdW-DF2 made the structures and vibrations, from starts that learned potentials proposed, and r²SCAN+rVV10, optB88-vdW and RPBE are single points on those structures. optB88-vdW is close kin to rev-vdW-DF2, so their agreement shows little. RPBE has no dispersion, so it binds large fragments too weakly, to the slab and to each other. A star marks what is adsorbed. Energies are electronic, with no zero-point energy unless they say so. PET-MAD ran with D3 dispersion. A covered cell keeps its whole layer, and no barrier to getting through that is counted. Against 15 barriers of small molecules on Ru, Rh, Ir and NiAl, derived from measurements (three are those of functionals that match molecular beams, one of them RPBE), the mean absolute error was 0.41 eV (46% of the mean size) in rev-vdW-DF2, 0.50 (55%) in r²SCAN+rVV10, 0.35 (39%) in optB88-vdW and 0.16 (18%) in RPBE. On average rev-vdW-DF2 put the 7 from the gas 0.56 eV (77%) too low, the 5 splittings on the surface 0.29 eV (31%) too low and the 3 recombinations 0.28 eV (22%) too high. In rev-vdW-DF2, 29 differences between them of over 0.2 eV (0.87 on average) were 58% off, and 86% had the right sign. So rev-vdW-DF2 missed our pass mark (0.2 eV and 25%, with differences under 50% off and 85% right in sign). RPBE met it. Trends between faces are barely tested. No measured case had a halogen, a precursor or a large ligand, or was on Mo or a silicide. That check is of clean faces. Among spectators only two values were checked, water's binding among O on Ru and CO's barrier to burning among O on Rh (with 0.44 of a layer, against the measured 0.5), and the mean absolute error was 0.18 eV (20% of the mean size) in rev-vdW-DF2, 0.33 (37%) in r²SCAN+rVV10, 0.18 (21%) in optB88-vdW and 0.27 (30%) in RPBE. These are too few for a pass."], "members": [{"member": "none", "rev-vdW-DF2": 0.64, "r²SCAN+rVV10": 0.7, "optB88-vdW": 0.65, "RPBE": 0.74}, {"member": "Al(CH3)*, 6 in the cell, or 5.9 a nm²", "note": "On the lowest proposed path DFT couldn't converge this step's saddle, so the barrier is only an estimate, which may be too high or too low. Its own record lists doubts.", "rev-vdW-DF2": 1.48, "r²SCAN+rVV10": 1.68, "optB88-vdW": 1.41, "RPBE": 1.54}], "agreement": {"margin": 0.05, "all methods but RPBE": {"on_each_member's_sign": {"agree": 2, "disagree": 0}, "on_each_pair's_order": {"agree": 1, "disagree": 0}}, "all methods": {"on_each_member's_sign": {"agree": 2, "disagree": 0}, "on_each_pair's_order": {"agree": 1, "disagree": 0}}, "r²SCAN+rVV10 against rev-vdW-DF2": {"on_each_member's_sign": {"agree": 2, "disagree": 0}, "on_each_pair's_order": {"agree": 1, "disagree": 0}, "mean_difference": 0.13, "mean_absolute_difference_as_percent_of_the_mean_size": 12.3, "mean_absolute_difference_in_changes_between_members_as_percent_of_their_mean_size": 16.7}, "optB88-vdW against rev-vdW-DF2": {"on_each_member's_sign": {"agree": 2, "disagree": 0}, "on_each_pair's_order": {"agree": 1, "disagree": 0}, "mean_difference": -0.03, "mean_absolute_difference_as_percent_of_the_mean_size": 3.8, "mean_absolute_difference_in_changes_between_members_as_percent_of_their_mean_size": 9.5}, "RPBE against rev-vdW-DF2": {"on_each_member's_sign": {"agree": 2, "disagree": 0}, "on_each_pair's_order": {"agree": 1, "disagree": 0}, "mean_difference": 0.08, "mean_absolute_difference_as_percent_of_the_mean_size": 7.5, "mean_absolute_difference_in_changes_between_members_as_percent_of_their_mean_size": 4.8}}}]}